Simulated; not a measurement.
{"defect": "a vacancy of Ge", "place": "4.9 Å into the Ge from interface 1, Ge(001) under SiO₂", "stack": "SiO₂ on Ge(001)", "series": ["the Ge vacancy in a stack of SiO₂ on Ge(001), by its depth at interface 1, Ge(001) under SiO₂"], "model": "The clean cell has 201 atoms and is 11.4 × 11.4 Å in the plane. It repeats 17 Å of Ge and 12 Å of amorphous SiO₂, with no vacuum. In the plane the Ge has r²SCAN's lattice constant (a = 5.677 Å). The film is one small, fully bonded network of about 2.2 g/cm³, which stands in for the glass. The channel's atoms with one, two and three bonds to O number 2, 5 and 0 at interface 1, and 2, 6 and 0 at interface 2. The cell is one of 48 networks that were annealed by switching bonds under a model of springs, with four H atoms on chosen sorts of site. The learned potential PET-MAD relaxed the lowest, and r²SCAN chose among eight for a low energy, a clean gap, a small field in the channel and a usual density. The cell was aged until 47 anneals and pushes with PET-MAD proposed nothing that r²SCAN put 0.01 eV lower. r²SCAN then relaxed its atoms and its period. A real interface has many local structures, and this is only one.", "method": "Plane-wave PAW DFT in our DFT code, with waves that fade out about a cutoff of 510 eV and end at 561, the one k-point (¼, ¼, ¼) and 0.01 eV of Gaussian smearing. The meta-GGA r²SCAN and the screened hybrid HSE06 each relaxed all the atoms, at a fixed lattice. The learned potential PET-MAD, which knows no charge, relaxed 62 starts near this site and proposed 16 forms. Rough neutral single points, and then the relaxed states' orbitals, suggested which charges could be stable with the Fermi level between about -0.2 and 1.1 eV on HSE06's scale below. No charge past ±4 was tried, nor past ±2 in a cell that differs from the clean one only by an O atom or an added H. r²SCAN relaxed the likeliest forms, and some that were built by rule, with the charge +2, +1, 0, −1, −2, −3 or −4. In each charge that it held, it also relaxed any new form among the lowest two that another learned potential found from those forms and 32 or more distortions. That search had two rounds, whose starts and forms are counted together, repeats included. The second had more and other distortions, and handed up to twice as many forms to r²SCAN. HSE06 relaxed the lowest of them and further starts, with the charge +2, +1, 0, −1, −2, −3 or −4. Each charge's lowest state was then solved again, in every functional, with a free spin and a search for lower electronic states. A charge counts only if it stays at the defect. Its periodic images are removed by this study's own solution of Komsa and Pasquarello's model, with a Gaussian charge and a fitted dipole between layers of calculated permittivity, lined up at the far atoms. As a check, HSE06 relaxed each state again in a cell of twice the area, without that search. A layer's band edges are calculated apart, in the same functional on a k-mesh, and lined up by the potential at its inner atoms. They are the bulk material's, and lack a thin layer's confinement, though a monolayer's are those of the lone sheet. A crystal's have r²SCAN's shift from spin–orbit coupling, which nothing else has, and a glass's lie in the tails of its bands. No energy has vibrations or temperature.", "known_errors": "Against 10 measured levels of dangling bonds at Si and SiC under SiO₂, HSE06 was 0.58 eV off on average (28% of the gap). That failed our check, as it did no better between like cases than predicting no change. On Si its +1/0 levels were on average 0.31 eV too low (28%), and its 0/−1 levels 0.13 eV too high (12%). On SiC those of a C adatom over a second-layer C, which may not be the measured centre, were 2.01 eV too high (62%). Against 46 measured levels of main-group defects in bulk crystals, placed in the middle of such stacks' channels, HSE06 gave a value for 43, and was 0.13 eV off on average (7% of the gap). That missed our marks, but beat predicting no change between like cases. Against 24 measured levels of transition metals placed likewise, HSE06 was 0.18 eV off on average (13% of the gap). That passed our check. Against 9 measured levels in insulators, which are less surely assigned, HSE06 gave a value for 7, and was 0.54 eV off on average (8% of the insulator's calculated gap), mostly too low. That missed our marks, but beat predicting no change between like cases. Against 36 measured valence offsets at insulators, HSE06 was 0.73 eV off on average (36% of their size), mostly too low. That missed our marks, but beat predicting no change between like cases. HSE06's isotropic hyperfine couplings were a median of 22% from 9 measured ones. That missed our marks, but beat predicting no change between like cases. A 4×4 k-mesh moved r²SCAN's formation energies of seven defects by up to 0.03 eV (about 1%) in a stack on Si that is 12 Å wide, and a Si vacancy's by 0.18 eV (about 5%) in one of 11 Å. The search for forms had one round unless the method says two, and it can miss a lower one, above all in a glass. After one round, a harder search put some charge over 0.1 eV lower in r²SCAN in 18 of 70 random defects, by 0.55 eV on average (19% of those formation energies) and up to 1.3. After two, a third round did so in 8 of 50 others, by 0.47 eV on average (23% of those formation energies) and up to 1.0. A state with fewer than two unpaired electrons had our DFT code's light search for lower electronic states, and its standard one lowered none of 180 such states. In 139 defects, VASP's r²SCAN levels on the same structures differed by 0.02 eV on average (0.8% of the first layer's HSE06 gap).", "notes": ["In r²SCAN charge −4 lies 0.20 eV lower, by its relaxation alone, once the defect has moved to a site nearby, which isn't counted here.", "In charge +1 the atoms ended in different forms in HSE06 and r²SCAN, so part of their difference is one of structure.", "A cell of twice the area moves HSE06's energy of charge +1 by +0.23 eV, 0 by +0.28 eV, −1 by +0.22 eV, −2 by +0.23 eV and −3 by +0.23 eV, so the values aren't converged to better than that.", "At a level outside the gap of Ge, one of the two charges would in time give its carrier to those bands. It stays at the defect here, since this thin cell's gap is wider or its own atoms hold it."], "conventions": "Edges, levels and orbitals count from each functional's own valence edge of Ge, where that layer comes nearest to the defect. A formation energy has the Fermi level there, and exchanges atoms with Ge. A solid element has its r²SCAN structure, a dense k-mesh, and no spin unless it's Cr, Mn, Fe, Co or Ni. Atoms keep their numbers in the clean stack. The near atoms' places count from the defect's centre, with z across the layers. Each is at its periodic image nearest that, so a bond may cross the cell's edge. An IAO charge is an atom's charge in our DFT code's intrinsic atomic orbitals. A distortion includes any shift of whole layers against each other, which so small a cell can exaggerate.", "the_site_in_the_clean_stack_in_HSE06": {"atoms": [{"atom": "Ge66", "bonds_angstrom": ["Ge 2.440", "Ge 2.454", "Ge 2.454", "Ge 2.471"], "bond_angles_degrees": [107.7, 108.9, 109.2, 109.8, 110.0, 111.2], "iao_charge": 0.0}], "distances_between_its_neighbours_angstrom": [3.95, 3.98, 4.02, 4.02, 4.03, 4.05]}, "band_edges_eV": {"HSE06": {"Ge": {"valence": 0.0, "conduction": 0.67}, "amorphous SiO₂": {"valence": -3.4, "conduction": 4.08}}, "HISS": {"Ge": {"valence": 0.0, "conduction": 0.93}, "amorphous SiO₂": {"valence": -3.93, "conduction": 4.62}}, "TASK": {"Ge": {"valence": 0.0, "conduction": 0.73}, "amorphous SiO₂": {"valence": -3.03, "conduction": 5.47}}, "r²SCAN": {"Ge": {"valence": 0.0, "conduction": 0.26}, "amorphous SiO₂": {"valence": -2.73, "conduction": 3.64}}, "G₀W₀ from HSE06, in the bulk crystal, on HSE06's scale, with no like correction to the defect's levels": {"known_error": "G₀W₀'s edges aren't shown to be better than the hybrids'.", "Ge": {"valence": -0.51, "conduction": 0.27}}}, "lowest held charges as the Fermi level rises through the gap of Ge": {"HSE06": ["0", "−1", "−2"], "HISS": ["0", "−1", "−2", "−3"], "TASK": ["−1", "−2", "−3"], "r²SCAN": ["−1", "−2"]}, "charge_transition_levels": [{"charges": "+1/0", "eV": {"HSE06": -0.34, "HISS": -0.1, "TASK": -0.41, "r²SCAN": -0.56}, "against Ge": {"under the valence edge": ["HSE06", "HISS", "TASK", "r²SCAN"]}, "in_HSE06": {"both_charges_can_be_the_lowest": true, "from the edges of Ge, eV": {"over_valence": -0.34, "under_conduction": 1.01}, "from the edges of amorphous SiO₂, eV": {"over_valence": 3.05, "under_conduction": 4.42}, "at the fixed atoms of charge +1": {"vertical_level_eV": -0.14, "relaxation_energy_eV": 0.2}, "eV in a cell of twice the area": -0.29}}, {"charges": "0/−1", "eV": {"HSE06": 0.05, "HISS": 0.18, "TASK": -0.03, "r²SCAN": -0.09}, "against Ge": {"in the gap": ["HSE06", "HISS"], "under the valence edge": ["TASK", "r²SCAN"]}, "in_HSE06": {"both_charges_can_be_the_lowest": true, "from the edges of Ge, eV": {"over_valence": 0.05, "under_conduction": 0.62}, "from the edges of amorphous SiO₂, eV": {"over_valence": 3.45, "under_conduction": 4.03}, "at the fixed atoms of charge 0": {"vertical_level_eV": 0.19, "relaxation_energy_eV": 0.14}, "at the fixed atoms of charge −1": {"vertical_level_eV": -0.03, "relaxation_energy_eV": 0.08}, "eV in a cell of twice the area": -0.01}}, {"charges": "−1/−2", "eV": {"HSE06": 0.28, "HISS": 0.63, "TASK": 0.3, "r²SCAN": 0.08}, "against Ge": {"in the gap": ["HSE06", "HISS", "TASK", "r²SCAN"]}, "in_HSE06": {"both_charges_can_be_the_lowest": true, "from the edges of Ge, eV": {"over_valence": 0.28, "under_conduction": 0.39}, "from the edges of amorphous SiO₂, eV": {"over_valence": 3.67, "under_conduction": 3.8}, "at the fixed atoms of charge −1": {"vertical_level_eV": 0.51, "relaxation_energy_eV": 0.23}, "at the fixed atoms of charge −2": {"vertical_level_eV": 0.12, "relaxation_energy_eV": 0.16}, "eV in a cell of twice the area": 0.29}}, {"charges": "−2/−3", "eV": {"HSE06": 0.7, "HISS": 0.84, "TASK": 0.68, "r²SCAN": 0.55}, "against Ge": {"over the conduction edge": ["HSE06", "r²SCAN"], "in the gap": ["HISS", "TASK"]}, "in_HSE06": {"both_charges_can_be_the_lowest": true, "mass_weighted_distortion_angstrom_root_u": 2.0, "from the edges of Ge, eV": {"over_valence": 0.7, "under_conduction": -0.03}, "from the edges of amorphous SiO₂, eV": {"over_valence": 4.09, "under_conduction": 3.38}, "at the fixed atoms of charge −2": {"vertical_level_eV": 0.81, "relaxation_energy_eV": 0.12}, "at the fixed atoms of charge −3": {"vertical_level_eV": 0.64, "relaxation_energy_eV": 0.06}, "eV in a cell of twice the area": 0.69}}, {"charges": "−3/−4", "eV": {"HSE06": 0.99, "HISS": 1.26, "TASK": 1.05, "r²SCAN": 0.82}, "against Ge": {"over the conduction edge": ["HSE06", "HISS", "TASK", "r²SCAN"]}, "in_HSE06": {"both_charges_can_be_the_lowest": true, "from the edges of Ge, eV": {"over_valence": 0.99, "under_conduction": -0.33}, "from the edges of amorphous SiO₂, eV": {"over_valence": 4.39, "under_conduction": 3.08}, "at the fixed atoms of charge −3": {"vertical_level_eV": 1.17, "relaxation_energy_eV": 0.18}, "at the fixed atoms of charge −4": {"vertical_level_eV": 0.92, "relaxation_energy_eV": 0.08}, "eV in a cell of twice the area": 0.85}}], "U = E(q+1) + E(q−1) − 2E(q), in eV, by q": {"0": {"HSE06": 0.39, "HISS": 0.28, "TASK": 0.38}, "−1": {"HSE06": 0.23, "HISS": 0.45, "TASK": 0.33, "r²SCAN": 0.17}, "−2": {"HSE06": 0.42, "HISS": 0.21, "TASK": 0.38, "r²SCAN": 0.46}, "−3": {"HSE06": 0.3, "HISS": 0.42, "TASK": 0.37, "r²SCAN": 0.27}}, "charge_states": [{"charge": "+1", "formation_energy_eV": {"HSE06": 3.43, "HISS": 3.83, "r²SCAN": 3.4}, "in_HSE06": {"net_spin_moment_mu_B": 1, "atoms": [{"atom": "Ge76", "bonds_angstrom": {"Ge81": 2.505, "Ge67": 2.52, "Ge84": 2.557}, "bond_angles_degrees": [97.4, 98.7, 104.4], "iao_charge": -0.02, "iao_charge_in_the_clean_stack": -0.02}, {"atom": "Ge63", "bonds_angstrom": {"Ge71": 2.454, "Ge52": 2.471, "Ge53": 2.478}, "bond_angles_degrees": [105.8, 106.9, 107.6], "iao_charge": -0.03, "iao_charge_in_the_clean_stack": 0.0}, {"atom": "Ge58", "bonds_angstrom": {"Ge65": 2.493, "Ge49": 2.517, "Ge50": 2.583}, "bond_angles_degrees": [100.1, 101.3, 107.0], "iao_charge": -0.01, "iao_charge_in_the_clean_stack": 0.0}, {"atom": "Ge77", "bonds_angstrom": {"Ge69": 2.396, "Ge85": 2.415, "Ge82": 2.431}, "bond_angles_degrees": [114.0, 114.8, 117.7], "iao_charge": 0.09, "iao_charge_in_the_clean_stack": 0.0}], "distances_across_the_defect_angstrom": {"Ge76–Ge58": 3.07, "Ge76–Ge63": 3.56, "Ge63–Ge58": 3.71, "Ge58–Ge77": 4.03, "Ge76–Ge77": 4.1, "Ge63–Ge77": 4.22}, "largest_move_of_a_host_atom_angstrom": {"within 5 Å": 0.48, "beyond": 0.43}, "hirshfeld_spins": {"Ge63": 0.37, "Ge58": 0.09}, "hyperfine_couplings_MHz": [{"atom": "Ge63", "isotope": "Ge-73", "isotropic": -141.3, "principal_values": [-177.9, -123.0, -122.8]}, {"atom": "Ge58", "isotope": "Ge-73", "isotropic": -78.5, "principal_values": [-86.3, -75.3, -74.0]}, {"atom": "Ge64", "isotope": "Ge-73", "isotropic": -16.2, "principal_values": [-20.1, -14.4, -13.9]}, {"atom": "Ge71", "isotope": "Ge-73", "isotropic": -6.5, "principal_values": [-10.0, -5.3, -4.1]}], "localised_orbitals": [{"eV": -0.76, "spin": "up", "filling": 1.0, "share_on_the_near_atoms": 0.44, "largest_shares": {"Ge63": 0.18, "Ge58": 0.05, "Ge64": 0.03, "Ge53": 0.03}}, {"eV": -0.14, "spin": "down", "filling": 0.0, "share_on_the_near_atoms": 0.58, "largest_shares": {"Ge63": 0.14, "Ge58": 0.14, "Ge77": 0.05, "Ge65": 0.04}}, {"eV": 0.0, "spin": "up", "filling": 0.0, "share_on_the_near_atoms": 0.62, "largest_shares": {"Ge77": 0.14, "Ge58": 0.12, "Ge76": 0.09, "Ge50": 0.04}}, {"eV": 0.15, "spin": "down", "filling": 0.0, "share_on_the_near_atoms": 0.61, "largest_shares": {"Ge63": 0.17, "Ge77": 0.17, "Ge52": 0.04, "Ge58": 0.04}}], "included_correction_for_periodic_images_eV": 0.02, "near_atoms_angstrom": {"Ge76": [-1.37, 1.1, 1.02], "Ge58": [-1.4, -1.12, -1.1], "Ge63": [1.3, 1.43, -1.32], "Ge77": [1.61, -1.66, 1.54], "Ge84": [-0.07, 2.63, 2.6], "Ge50": [-0.04, -2.64, -2.68], "Ge53": [2.77, 0.05, -2.77], "Ge81": [-2.84, 0.04, 2.74], "Ge65": [-2.84, -2.78, 0.06], "Ge49": [-2.84, 0.07, -2.78], "Ge71": [2.79, 2.87, -0.02], "Ge67": [-2.83, 2.84, -0.07], "Ge52": [-0.03, 2.87, -2.82], "Ge85": [2.92, -0.07, 2.79], "Ge69": [2.86, -2.87, -0.11], "Ge82": [-0.03, -2.89, 2.84], "Ge90": [-1.18, -1.13, 4.08]}}, "change of HSE06's formation energy in a cell of twice the area, eV": 0.23}, {"charge": "0", "formation_energy_eV": {"HSE06": 3.09, "HISS": 3.73, "r²SCAN": 2.84}, "in_HSE06": {"net_spin_moment_mu_B": 0, "atoms": [{"atom": "Ge76", "bonds_angstrom": {"Ge67": 2.534, "Ge81": 2.54, "Ge84": 2.544}, "bond_angles_degrees": [96.3, 99.6, 101.0], "iao_charge": 0.02, "iao_charge_in_the_clean_stack": -0.02}, {"atom": "Ge63", "bonds_angstrom": {"Ge71": 2.461, "Ge52": 2.519, "Ge53": 2.552}, "bond_angles_degrees": [98.0, 99.0, 101.6], "iao_charge": -0.12, "iao_charge_in_the_clean_stack": 0.0}, {"atom": "Ge58", "bonds_angstrom": {"Ge65": 2.472, "Ge49": 2.533, "Ge50": 2.574}, "bond_angles_degrees": [97.9, 100.6, 104.6], "iao_charge": -0.08, "iao_charge_in_the_clean_stack": 0.0}, {"atom": "Ge77", "bonds_angstrom": {"Ge69": 2.405, "Ge85": 2.423, "Ge82": 2.438}, "bond_angles_degrees": [113.1, 113.4, 116.0], "iao_charge": 0.08, "iao_charge_in_the_clean_stack": 0.0}], "distances_across_the_defect_angstrom": {"Ge76–Ge58": 3.08, "Ge76–Ge63": 3.14, "Ge63–Ge58": 3.53, "Ge58–Ge77": 3.9, "Ge63–Ge77": 3.9, "Ge76–Ge77": 3.97}, "largest_move_of_a_host_atom_angstrom": {"within 5 Å": 0.52, "beyond": 0.39}, "localised_orbitals": [{"eV": -0.47, "spin": "both", "filling": 1.0, "share_on_the_near_atoms": 0.51, "largest_shares": {"Ge63": 0.14, "Ge58": 0.11, "Ge65": 0.04, "Ge71": 0.04}}, {"eV": 0.23, "spin": "both", "filling": 0.0, "share_on_the_near_atoms": 0.6, "largest_shares": {"Ge77": 0.2, "Ge58": 0.07, "Ge63": 0.06, "Ge76": 0.05}}, {"eV": 0.48, "spin": "both", "filling": 0.0, "share_on_the_near_atoms": 0.57, "largest_shares": {"Ge76": 0.14, "Ge77": 0.12, "Ge67": 0.05, "Ge58": 0.04}}], "included_correction_for_periodic_images_eV": -0.01, "near_atoms_angstrom": {"Ge76": [-1.24, 1.16, 0.97], "Ge63": [1.13, 1.33, -1.07], "Ge58": [-1.37, -1.16, -1.05], "Ge77": [1.57, -1.6, 1.47], "Ge84": [-0.05, 2.68, 2.62], "Ge50": [-0.07, -2.67, -2.68], "Ge53": [2.69, 0.1, -2.67], "Ge81": [-2.79, 0.06, 2.66], "Ge52": [0.01, 2.83, -2.75], "Ge49": [-2.83, 0.02, -2.76], "Ge71": [2.77, 2.87, -0.06], "Ge67": [-2.81, 2.84, -0.09], "Ge65": [-2.86, -2.81, 0.02], "Ge85": [2.91, -0.06, 2.77], "Ge82": [-0.02, -2.87, 2.81], "Ge69": [2.86, -2.87, -0.11], "Ge90": [-1.16, -1.11, 4.05]}}, "change of HSE06's formation energy in a cell of twice the area, eV": 0.28}, {"charge": "−1", "formation_energy_eV": {"HSE06": 3.14, "HISS": 3.91, "r²SCAN": 2.75}, "in_HSE06": {"net_spin_moment_mu_B": 1, "atoms": [{"atom": "Ge76", "bonds_angstrom": {"Ge67": 2.517, "Ge81": 2.537, "Ge84": 2.542}, "bond_angles_degrees": [97.0, 100.4, 102.3], "iao_charge": 0.04, "iao_charge_in_the_clean_stack": -0.02}, {"atom": "Ge63", "bonds_angstrom": {"Ge71": 2.477, "Ge52": 2.515, "Ge53": 2.551}, "bond_angles_degrees": [97.6, 98.3, 100.5], "iao_charge": -0.13, "iao_charge_in_the_clean_stack": 0.0}, {"atom": "Ge58", "bonds_angstrom": {"Ge65": 2.49, "Ge49": 2.528, "Ge50": 2.578}, "bond_angles_degrees": [98.1, 98.9, 103.4], "iao_charge": -0.09, "iao_charge_in_the_clean_stack": 0.0}, {"atom": "Ge77", "bonds_angstrom": {"Ge69": 2.437, "Ge85": 2.448, "Ge82": 2.462}, "bond_angles_degrees": [106.6, 108.3, 108.8], "iao_charge": -0.06, "iao_charge_in_the_clean_stack": 0.0}], "distances_across_the_defect_angstrom": {"Ge76–Ge58": 3.05, "Ge76–Ge63": 3.14, "Ge63–Ge58": 3.43, "Ge58–Ge77": 3.67, "Ge63–Ge77": 3.67, "Ge76–Ge77": 3.73}, "largest_move_of_a_host_atom_angstrom": {"within 5 Å": 0.51, "beyond": 0.41}, "hirshfeld_spins": {"Ge77": 0.34, "Ge58": 0.06}, "hyperfine_couplings_MHz": [{"atom": "Ge77", "isotope": "Ge-73", "isotropic": -159.1, "principal_values": [-193.7, -141.8, -141.7]}, {"atom": "Ge58", "isotope": "Ge-73", "isotropic": -54.7, "principal_values": [-59.1, -53.1, -51.9]}, {"atom": "Ge63", "isotope": "Ge-73", "isotropic": -41.5, "principal_values": [-44.9, -40.3, -39.2]}, {"atom": "Ge82", "isotope": "Ge-73", "isotropic": -13.2, "principal_values": [-16.3, -12.4, -11.1]}], "localised_orbitals": [{"eV": -0.3, "spin": "up", "filling": 1.0, "share_on_the_near_atoms": 0.5, "largest_shares": {"Ge63": 0.14, "Ge58": 0.1, "Ge71": 0.04, "Ge65": 0.04}}, {"eV": -0.23, "spin": "down", "filling": 1.0, "share_on_the_near_atoms": 0.44, "largest_shares": {"Ge63": 0.1, "Ge58": 0.1, "Ge65": 0.04, "Ge71": 0.04}}, {"eV": -0.02, "spin": "up", "filling": 1.0, "share_on_the_near_atoms": 0.44, "largest_shares": {"Ge77": 0.12, "Ge58": 0.05, "Ge63": 0.04, "Ge49": 0.03}}, {"eV": 0.51, "spin": "down", "filling": 0.0, "share_on_the_near_atoms": 0.61, "largest_shares": {"Ge77": 0.13, "Ge58": 0.09, "Ge76": 0.07, "Ge63": 0.06}}, {"eV": 0.61, "spin": "up", "filling": 0.0, "share_on_the_near_atoms": 0.56, "largest_shares": {"Ge76": 0.18, "Ge58": 0.06, "Ge50": 0.06, "Ge67": 0.04}}, {"eV": 0.75, "spin": "down", "filling": 0.0, "share_on_the_near_atoms": 0.59, "largest_shares": {"Ge77": 0.18, "Ge76": 0.12, "Ge67": 0.05, "Ge69": 0.05}}], "included_correction_for_periodic_images_eV": 0.03, "near_atoms_angstrom": {"Ge76": [-1.27, 1.17, 0.97], "Ge63": [1.1, 1.31, -1.08], "Ge58": [-1.35, -1.1, -1.06], "Ge77": [1.4, -1.42, 1.34], "Ge84": [-0.04, 2.67, 2.61], "Ge50": [-0.07, -2.66, -2.67], "Ge53": [2.69, 0.1, -2.67], "Ge81": [-2.79, 0.05, 2.66], "Ge52": [0.02, 2.84, -2.76], "Ge71": [2.75, 2.85, -0.07], "Ge49": [-2.84, 0.02, -2.76], "Ge65": [-2.84, -2.79, 0.0], "Ge67": [-2.8, 2.84, -0.12], "Ge82": [0.02, -2.85, 2.8], "Ge85": [2.89, -0.1, 2.76], "Ge69": [2.83, -2.84, -0.03], "Ge90": [-1.16, -1.13, 4.03]}}, "change of HSE06's formation energy in a cell of twice the area, eV": 0.22}, {"charge": "−2", "formation_energy_eV": {"HSE06": 3.42, "HISS": 4.54, "r²SCAN": 2.84}, "in_HSE06": {"net_spin_moment_mu_B": 0, "atoms": [{"atom": "Ge76", "bonds_angstrom": {"Ge81": 2.49, "Ge84": 2.494, "Ge67": 2.529}, "bond_angles_degrees": [101.8, 102.8, 103.1], "iao_charge": 0.01, "iao_charge_in_the_clean_stack": -0.02}, {"atom": "Ge63", "bonds_angstrom": {"Ge52": 2.528, "Ge71": 2.541, "Ge53": 2.548}, "bond_angles_degrees": [94.6, 95.7, 97.6], "iao_charge": -0.13, "iao_charge_in_the_clean_stack": 0.0}, {"atom": "Ge58", "bonds_angstrom": {"Ge49": 2.544, "Ge50": 2.551, "Ge65": 2.561}, "bond_angles_degrees": [95.6, 97.0, 97.6], "iao_charge": -0.13, "iao_charge_in_the_clean_stack": 0.0}, {"atom": "Ge77", "bonds_angstrom": {"Ge85": 2.464, "Ge82": 2.476, "Ge69": 2.497}, "bond_angles_degrees": [101.0, 103.5, 104.7], "iao_charge": -0.09, "iao_charge_in_the_clean_stack": 0.0}], "distances_across_the_defect_angstrom": {"Ge63–Ge58": 3.08, "Ge76–Ge63": 3.26, "Ge76–Ge58": 3.28, "Ge58–Ge77": 3.4, "Ge63–Ge77": 3.43, "Ge76–Ge77": 3.53}, "largest_move_of_a_host_atom_angstrom": {"within 5 Å": 0.55, "beyond": 0.16}, "localised_orbitals": [{"eV": -0.02, "spin": "both", "filling": 1.0, "share_on_the_near_atoms": 0.54, "largest_shares": {"Ge58": 0.13, "Ge63": 0.12, "Ge65": 0.05, "Ge71": 0.05}}, {"eV": 0.14, "spin": "both", "filling": 1.0, "share_on_the_near_atoms": 0.56, "largest_shares": {"Ge77": 0.09, "Ge63": 0.08, "Ge58": 0.07, "Ge76": 0.07}}, {"eV": 0.82, "spin": "both", "filling": 0.0, "share_on_the_near_atoms": 0.55, "largest_shares": {"Ge76": 0.17, "Ge77": 0.1, "Ge67": 0.05, "Ge69": 0.05}}], "included_correction_for_periodic_images_eV": 0.12, "near_atoms_angstrom": {"Ge63": [1.01, 1.15, -1.14], "Ge58": [-1.15, -1.04, -1.14], "Ge76": [-1.25, 1.24, 1.21], "Ge77": [1.23, -1.26, 1.28], "Ge53": [2.71, 0.09, -2.72], "Ge71": [2.68, 2.77, -0.1], "Ge65": [-2.76, -2.71, -0.06], "Ge50": [-0.09, -2.72, -2.74], "Ge69": [2.74, -2.76, -0.02], "Ge84": [-0.05, 2.78, 2.77], "Ge67": [-2.77, 2.8, -0.08], "Ge81": [-2.83, 0.08, 2.75], "Ge52": [0.03, 2.81, -2.77], "Ge49": [-2.81, -0.02, -2.78], "Ge85": [2.84, -0.11, 2.74], "Ge82": [0.02, -2.82, 2.78], "Ge90": [-1.16, -1.12, 4.05]}}, "change of HSE06's formation energy in a cell of twice the area, eV": 0.23}, {"charge": "−3", "formation_energy_eV": {"HSE06": 4.12, "HISS": 5.38, "r²SCAN": 3.38}, "in_HSE06": {"net_spin_moment_mu_B": 1, "atoms": [{"atom": "Ge76", "bonds_angstrom": {"Ge81": 2.494, "Ge67": 2.497, "Ge84": 2.507}, "bond_angles_degrees": [99.2, 102.7, 102.8], "iao_charge": -0.06, "iao_charge_in_the_clean_stack": -0.02}, {"atom": "Ge63", "bonds_angstrom": {"Ge52": 2.531, "Ge53": 2.544, "Ge71": 2.549}, "bond_angles_degrees": [94.5, 95.2, 98.0], "iao_charge": -0.11, "iao_charge_in_the_clean_stack": 0.0}, {"atom": "Ge58", "bonds_angstrom": {"Ge49": 2.548, "Ge50": 2.551, "Ge65": 2.567}, "bond_angles_degrees": [95.1, 96.3, 97.8], "iao_charge": -0.1, "iao_charge_in_the_clean_stack": 0.0}, {"atom": "Ge77", "bonds_angstrom": {"Ge69": 2.479, "Ge85": 2.486, "Ge82": 2.499}, "bond_angles_degrees": [99.3, 101.3, 101.3], "iao_charge": -0.14, "iao_charge_in_the_clean_stack": 0.0}], "distances_across_the_defect_angstrom": {"Ge63–Ge58": 3.04, "Ge76–Ge58": 3.23, "Ge76–Ge63": 3.23, "Ge58–Ge77": 3.3, "Ge63–Ge77": 3.32, "Ge76–Ge77": 3.54}, "largest_move_of_a_host_atom_angstrom": {"within 5 Å": 0.58, "beyond": 0.13}, "hirshfeld_spins": {"Ge76": 0.24, "Ge77": 0.09, "Ge67": 0.06, "Ge75": 0.05}, "hyperfine_couplings_MHz": [{"atom": "Ge76", "isotope": "Ge-73", "isotropic": -178.5, "principal_values": [-203.3, -166.7, -165.5]}, {"atom": "Ge77", "isotope": "Ge-73", "isotropic": -56.0, "principal_values": [-64.2, -52.1, -51.6]}, {"atom": "Ge67", "isotope": "Ge-73", "isotropic": -10.3, "principal_values": [-17.4, -7.2, -6.3]}, {"atom": "Ge75", "isotope": "Ge-73", "isotropic": -7.4, "principal_values": [-14.1, -4.2, -3.9]}], "localised_orbitals": [{"eV": 0.2, "spin": "down", "filling": 1.0, "share_on_the_near_atoms": 0.54, "largest_shares": {"Ge58": 0.13, "Ge63": 0.12, "Ge65": 0.06, "Ge71": 0.05}}, {"eV": 0.31, "spin": "up", "filling": 1.0, "share_on_the_near_atoms": 0.56, "largest_shares": {"Ge63": 0.08, "Ge77": 0.08, "Ge58": 0.07, "Ge76": 0.07}}, {"eV": 0.44, "spin": "down", "filling": 1.0, "share_on_the_near_atoms": 0.56, "largest_shares": {"Ge77": 0.12, "Ge63": 0.06, "Ge58": 0.06, "Ge76": 0.05}}, {"eV": 0.67, "spin": "up", "filling": 1.0, "share_on_the_near_atoms": 0.5, "largest_shares": {"Ge76": 0.13, "Ge77": 0.09, "Ge67": 0.05, "Ge69": 0.05}}, {"eV": 1.17, "spin": "down", "filling": 0.0, "share_on_the_near_atoms": 0.57, "largest_shares": {"Ge76": 0.2, "Ge77": 0.07, "Ge67": 0.06, "Ge75": 0.05}}], "included_correction_for_periodic_images_eV": 0.27, "near_atoms_angstrom": {"Ge58": [-1.12, -1.03, -1.13], "Ge63": [1.01, 1.14, -1.13], "Ge77": [1.21, -1.23, 1.19], "Ge76": [-1.29, 1.27, 1.14], "Ge53": [2.72, 0.09, -2.7], "Ge65": [-2.75, -2.7, -0.05], "Ge50": [-0.08, -2.72, -2.72], "Ge71": [2.67, 2.77, -0.09], "Ge84": [-0.08, 2.76, 2.75], "Ge69": [2.76, -2.77, 0.02], "Ge49": [-2.8, -0.01, -2.75], "Ge81": [-2.82, 0.11, 2.73], "Ge82": [0.05, -2.8, 2.76], "Ge52": [0.02, 2.81, -2.75], "Ge85": [2.83, -0.13, 2.72], "Ge67": [-2.81, 2.86, -0.04], "Ge90": [-1.15, -1.11, 4.02]}}, "change of HSE06's formation energy in a cell of twice the area, eV": 0.23, "higher_forms_without_the_electronic_search": {"r²SCAN": [{"eV_higher": 0.45, "net_spin_moment_mu_B": 1, "new_bonds_angstrom": {"Ge58–Ge76": 2.65, "Ge63–Ge76": 2.61, "Ge76–Ge77": 2.55}, "broken_bonds_angstrom": {"Ge67–Ge76": 3.41, "Ge76–Ge81": 2.92, "Ge76–Ge84": 2.83}}]}}, {"charge": "−4", "formation_energy_eV": {"HSE06": 5.11, "HISS": 6.64, "r²SCAN": 4.2}, "in_HSE06": {"net_spin_moment_mu_B": 0, "atoms": [{"atom": "Ge76", "bonds_angstrom": {"Ge67": 2.479, "Ge81": 2.507, "Ge84": 2.534}, "bond_angles_degrees": [94.7, 99.1, 100.0], "iao_charge": -0.15, "iao_charge_in_the_clean_stack": -0.02}, {"atom": "Ge63", "bonds_angstrom": {"Ge52": 2.537, "Ge53": 2.543, "Ge71": 2.558}, "bond_angles_degrees": [94.4, 94.5, 98.2], "iao_charge": -0.08, "iao_charge_in_the_clean_stack": 0.0}, {"atom": "Ge58", "bonds_angstrom": {"Ge49": 2.563, "Ge50": 2.574, "Ge65": 2.589}, "bond_angles_degrees": [93.4, 94.2, 96.5], "iao_charge": -0.06, "iao_charge_in_the_clean_stack": 0.0}, {"atom": "Ge77", "bonds_angstrom": {"Ge69": 2.455, "Ge85": 2.499, "Ge82": 2.514}, "bond_angles_degrees": [98.9, 99.3, 100.7], "iao_charge": -0.17, "iao_charge_in_the_clean_stack": 0.0}], "distances_across_the_defect_angstrom": {"Ge63–Ge58": 2.95, "Ge76–Ge58": 3.07, "Ge76–Ge63": 3.15, "Ge58–Ge77": 3.17, "Ge63–Ge77": 3.24, "Ge76–Ge77": 3.51}, "largest_move_of_a_host_atom_angstrom": {"within 5 Å": 0.67, "beyond": 0.15}, "localised_orbitals": [{"eV": 0.38, "spin": "both", "filling": 1.0, "share_on_the_near_atoms": 0.53, "largest_shares": {"Ge63": 0.13, "Ge58": 0.1, "Ge65": 0.06, "Ge71": 0.05}}, {"eV": 0.61, "spin": "both", "filling": 1.0, "share_on_the_near_atoms": 0.56, "largest_shares": {"Ge77": 0.1, "Ge58": 0.07, "Ge76": 0.06, "Ge63": 0.06}}, {"eV": 0.96, "spin": "both", "filling": 1.0, "share_on_the_near_atoms": 0.51, "largest_shares": {"Ge76": 0.14, "Ge77": 0.08, "Ge67": 0.06, "Ge69": 0.05}}], "included_correction_for_periodic_images_eV": 0.46, "near_atoms_angstrom": {"Ge58": [-1.06, -0.99, -1.07], "Ge63": [1.02, 1.11, -1.11], "Ge77": [1.21, -1.23, 1.13], "Ge76": [-1.29, 1.24, 1.03], "Ge65": [-2.73, -2.67, -0.04], "Ge53": [2.73, 0.08, -2.69], "Ge50": [-0.08, -2.72, -2.7], "Ge71": [2.67, 2.77, -0.08], "Ge84": [-0.14, 2.74, 2.72], "Ge49": [-2.77, 0.0, -2.7], "Ge82": [0.06, -2.78, 2.74], "Ge52": [0.02, 2.79, -2.72], "Ge85": [2.81, -0.13, 2.7], "Ge81": [-2.81, 0.16, 2.7], "Ge69": [2.76, -2.78, 0.03], "Ge67": [-2.84, 2.89, 0.03], "Ge90": [-1.16, -1.08, 3.99]}}, "change of HSE06's formation energy in a cell of twice the area, eV": 0.09, "higher_forms_without_the_electronic_search": {"r²SCAN": [{"eV_higher": 0.98, "net_spin_moment_mu_B": 0}]}}], "HSE06's levels beyond that range, without the electronic search, eV": {"+2/+1": -0.59}, "charges_tried_and_not_held": {"r²SCAN": {"+2": "a hole lay in the stack's own filled states, wholly or in part"}}, "agreement_of_the_functionals": {"formation_energies_of_one_sign": "6 of 6"}, "run_times": ["r²SCAN relaxation in our DFT code (201 atoms): 65 s on 16 vCPUs (AMD EPYC).", "search of the defect's forms with the learned potential PET-MAD, 2 runs (200 atoms): 153 to 205 s each on 16 vCPUs (AMD EPYC, Intel Xeon).", "r²SCAN single point with a search for lower states in our DFT code (201 atoms): 143 s on 16 vCPUs (AMD EPYC).", "r²SCAN rough single points on the proposed forms in our DFT code, 4 runs (200 atoms): 186 to 317 s each on 16 vCPUs (AMD EPYC 9755, Intel Xeon).", "r²SCAN relaxation in our DFT code, 44 runs (200 to 201 atoms): 11 to 53 s each on one H100.", "relaxations with a learned potential, and not DFT, 12 runs (200 atoms): 3 to 10 s each on one shared H100.", "r²SCAN single point with a search for lower states in our DFT code, 6 runs (200 atoms): 13 to 18 s each on one H100.", "HSE06 relaxation in our DFT code (201 atoms): 404 s on 16 vCPUs (AMD EPYC).", "HSE06 single point with a search for lower states in our DFT code (201 atoms): 45 s on one H200.", "HSE06 relaxation in our DFT code, 14 runs (200 to 401 atoms): 17 to 256 s each on one H100.", "HSE06 single point with a search for lower states in our DFT code, 15 runs (200 atoms): 39 to 150 s each on one H100.", "HISS single point with a search for lower states in our DFT code, 6 runs (200 atoms): 54 to 89 s each on one H100.", "HISS single point with a search for lower states in our DFT code (201 atoms): 64 s on one H200.", "TASK single point with a search for lower states in our DFT code, 6 runs (200 atoms): 13 to 19 s each on one H100.", "TASK single point with a search for lower states in our DFT code (201 atoms): 155 s on 16 vCPUs (AMD EPYC).", "HSE06 relaxation in our DFT code (402 atoms): 1,641 s on 60 vCPUs (AMD EPYC)."]}